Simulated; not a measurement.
{"formula": "CrTi2S6", "space_group": "C2/m", "property": "phonon spectrum", "method": {"name": "harmonic phonons by finite displacements in r²SCAN+rVV10", "program": "The DFT code for the forces and phonopy 4.13 for the interpolation, with our own scripts for the force constants and sums", "known_error": "In our tests on crystals that r²SCAN makes magnetic metals, the highest optical frequency at Γ, without any longitudinal shift, was typically 4% from the measured one and at worst 19% (12 crystals), but it gave a stable ferromagnet (hcp Co) a large imaginary mode in two programs."}, "notes": ["The force constants are from frozen waves at 6 distinct wavevectors, on a superlattice that is at least 6 Å across. The softest waves were calculated again with more k-points.", "The electrons are smeared by 0.15 eV, which weakens any anomaly that comes from the Fermi surface.", "The sums over the modes are given whether or not the crystal survives to each temperature, and leave out anharmonicity, thermal expansion, the electrons' part and the spins' part.", "The k-points can move a metal's low modes far: in our tests a denser mesh raised one by half in one metal, and made a large imaginary one real in another.", "An instability that the Fermi surface causes between the calculated wavevectors could be missed, as could a weak one to a uniform strain.", "The Debye temperature is that of a Debye spectrum with the same mean frequency, and can lie far from the usual one, which rests on the sound waves.", "Wavevectors q are in the reciprocal axes of the conventional cell.", "The remaining notes are on the crystal's structure and ground state.", "Without a U, r²SCAN+rVV10 can turn an insulating sulfide or selenide with moments into a metal, as r²SCAN did GaV₄S₈ in our tests, though most such metals had no gap in HSE06 either.", "r²SCAN+rVV10 can give a metal moments that are too large, or that the real one lacks, and can choose the wrong order."], "caution": "Some of these results are doubtful; see the notes after them.", "values": {"has_imaginary_modes": false, "highest_frequency_cm-1": 382, "optical_frequencies_at_gamma_cm-1": [98, 112, 120, 127, 170, 182, 187, 205, 213, 239, 243, 248, 254, 270, 281, 284, 296, 296, 324, 330, 337, 347, 364, 370], "frequencies_at_zone_boundary_cm-1": {"q = (1, 0, 1/2)": [22, 22, 66, 92, 109, 118, 126, 174, 189, 190, 207, 211, 238, 243, 249, 255, 270, 276, 284, 292, 293, 323, 326, 333, 351, 365, 382], "q = (1, 0, 0)": [48, 48, 71, 73, 111, 111, 134, 142, 196, 202, 206, 217, 241, 249, 250, 252, 256, 272, 282, 283, 296, 315, 330, 342, 357, 359, 371], "q = (0, 0, 1/2)": [53, 54, 71, 73, 112, 113, 133, 143, 200, 200, 206, 216, 241, 250, 250, 251, 256, 271, 284, 284, 296, 315, 328, 344, 358, 361, 368], "q = (1/2, 1/2, 0)": [114, 117, 131, 142, 156, 164, 168, 218, 222, 228, 238, 243, 245, 257, 258, 274, 281, 289, 294, 296, 301, 314, 326, 342, 353, 365, 369], "q = (1/2, 1/2, 1/2)": [114, 119, 131, 142, 157, 162, 168, 216, 217, 226, 239, 243, 245, 255, 261, 280, 284, 290, 295, 296, 305, 312, 326, 340, 350, 363, 366]}, "dispersion_cm-1": {"(ζ, 0, 0)": {"ζ = 0": [0, 0, 0, 98, 112, 120, 127, 170, 182, 187, 205, 213, 239, 243, 248, 254, 270, 281, 284, 296, 296, 324, 330, 337, 347, 364, 370], "ζ = 1/2*": [21, 37, 59, 78, 101, 125, 138, 150, 190, 197, 206, 215, 242, 242, 248, 252, 270, 271, 285, 290, 295, 319, 332, 343, 344, 365, 371], "ζ = 1": [48, 48, 71, 73, 111, 111, 134, 142, 196, 202, 206, 217, 241, 249, 250, 252, 256, 272, 282, 283, 296, 315, 330, 342, 357, 359, 371]}, "(0, ζ, 0)": {"ζ = 0": [0, 0, 0, 98, 112, 120, 127, 170, 182, 187, 205, 213, 239, 243, 248, 254, 270, 281, 284, 296, 296, 324, 330, 337, 347, 364, 370], "ζ = 1/2*": [114, 118, 133, 141, 155, 166, 168, 221, 222, 227, 235, 244, 244, 257, 259, 277, 279, 289, 295, 296, 298, 319, 326, 344, 348, 367, 368], "ζ = 1": [48, 48, 71, 73, 111, 111, 134, 142, 196, 202, 206, 217, 241, 249, 250, 252, 256, 272, 282, 283, 296, 315, 330, 342, 357, 359, 371]}, "(0, 0, ζ)": {"ζ = 0": [0, 0, 0, 98, 112, 120, 127, 170, 182, 187, 205, 213, 239, 243, 248, 254, 270, 281, 284, 296, 296, 324, 330, 337, 347, 364, 370], "ζ = 1/4*": [21, 37, 60, 82, 102, 124, 138, 151, 191, 197, 205, 215, 242, 242, 249, 253, 270, 270, 287, 289, 296, 318, 330, 343, 348, 363, 370], "ζ = 1/2": [53, 54, 71, 73, 112, 113, 133, 143, 200, 200, 206, 216, 241, 250, 250, 251, 256, 271, 284, 284, 296, 315, 328, 344, 358, 361, 368]}}, "density_of_states": {"bin_width_cm-1": 20, "percent_of_modes": [0, 1, 1, 2, 3, 5, 6, 5, 4, 4, 7, 8, 11, 7, 12, 6, 6, 8, 5, 0]}, "mean_frequency_cm-1": 237, "mean_frequency_by_element_cm-1": {"Cr": 205, "Ti": 205, "S": 253}, "debye_temperature_of_the_mean_frequency_K": 455, "widest_gap_cm-1": 0, "zero_point_energy_meV_per_atom": 44.1, "vibrational_free_energy_meV_per_atom": {"50 K": 44, "100 K": 42, "200 K": 30, "298 K": 8, "600 K": -99, "1000 K": -299}, "vibrational_entropy_J_per_K_mol_atoms": {"50 K": 1.5, "100 K": 6.2, "200 K": 16.9, "298 K": 25.2, "600 K": 41.6, "1000 K": 54.1}, "isochoric_heat_capacity_J_per_K_mol_atoms": {"50 K": 3.4, "100 K": 10.9, "200 K": 19.4, "298 K": 22.2, "600 K": 24.2, "1000 K": 24.7}, "isochoric_specific_heat_at_298_K_J_per_g_K": 0.586, "mean_on_site_force_constant_N_per_m": {"Cr": 153, "Ti": 144, "S": 132}, "rms_displacement_along_one_axis_at_298_K_Å": null, "rms_displacement_along_one_axis_at_0_K_Å": null, "rms_displacement_by_axis_at_298_K_Å": null}, "structure": {"cell": {"a": 15.277, "b": 3.379, "c": 7.028, "beta": 108}, "sites": [["Cr", "2a", 0, 0, 0], ["Ti", "4i", 0.338, 0, 0.6728], ["S", "4i", 0.1628, 0, 0.0844], ["S", "4i", 0.169, 0, 0.5775], ["S", "4i", 0.5, 0, 0.7615]], "relaxed_in": "r²SCAN+rVV10", "starting_structure": "a calculated one from the Alexandria database"}, "ground_state": {"method": "r²SCAN+rVV10", "program": "dft", "energy_above_hull_meV_per_atom": 63, "magnetic_order": "ferromagnetic", "kind_of_order_is_decided_in_this_method": false}, "notes_on_the_results": {"notes": ["No mode is imaginary at the wavevectors that were calculated. Between them the interpolation dips to 12i cm⁻¹ in a few modes, which is probably its own error. Calculated directly at q = (1/4, 0, 1/8), where it gave 12i, the lowest mode is 14 cm⁻¹.", "The zone's boundary is listed only where a wave doubles the cell. The softest mode there has 56% of its kinetic energy on S, 29% on Ti and 15% on Cr, and moves the atoms mostly along b.", "The spectrum has no gap wider than 6 cm⁻¹.", "The displacements are unsettled and may be far off, and the sums at 50 to 200 K are less sure than the rest, since they rest on the longest waves, which the interpolation makes too soft.", "The forces are those of its calculated ferromagnetic order at 0 K.", "The dispersion's lines are in the reciprocal axes of the conventional cell, and run from Γ up to the wave that doubles the primitive cell. A point with * is interpolated, which is least sure for the lowest branches, and can make a real mode imaginary. On a superlattice under 10 Å across, a low mode with * can be off by half or more, as one was in our test of HfVGe. Here the interpolation may well make the lowest modes too soft.", "The remaining notes are on the crystal's structure and ground state.", "The magnetic order is undecided, since the lowest states are too close to rank with confidence."]}, "run_times": {"this_property": ["r²SCAN+rVV10 single point, 102 runs (spin-polarised): from 17 s (9 atoms, 360 k-points) to 4.6 min (72 atoms, 45 k-points) on 16 vCPUs (AMD EPYC), summing to 2.1 h.", "phonopy, phonon spectrum and thermal properties from given force constants (9 atoms): 2 s on 4 vCPUs (AMD EPYC).", "phonopy, phonon density of states from given force constants (9 atoms): 2 s on 4 vCPUs (AMD EPYC).", "phonopy, phonon dispersion from given force constants (9 atoms): 1 s on 4 vCPUs (AMD EPYC).", "Together these used 33 vCPU-hours."]}}